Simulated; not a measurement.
{"series": "recombinative desorption, as the site changes (reaction: H* + H* → H₂(g); crystal: Si; face: (001)-2×1; cover of the other sites: none; a guest atom: with one C atom just under the site)", "what_changes": "the site", "about": "These values are gathered from the members' own records, and the series may have further members that aren't given here. A pair of members is compared in the methods that have both. The methods disagree on it if two put it in opposite orders, each by more than any stated margin, and it's otherwise too close to tell if one is within that margin. Signs are counted likewise. A percentage is null where the mean size is within the margin. Agreement between methods doesn't show that they're right.", "quantities": [{"quantity": "the barrier from the lowest earlier minimum on the surface to the saddle, in eV", "methods_and_checks": ["Plane-wave PAW DFT on slabs in the DFT code, with no zero-point terms. A learned potential proposed the structures, r²SCAN+rVV10 converged them, and any other method is a single point on those. This sort of step missed our check against measurements. Against 6 measured barriers to the desorption of H₂ from Si, Ge and diamond, and of HCl and HBr from Ge, with zero-point terms added and the lowest of our mechanisms for each, r²SCAN+rVV10 was off by 0.33 eV on average (15% of their mean size), and too high in 4. On the same structures the error was 0.34 eV (15%) in HSE06-D3(BJ), 0.43 eV (19%) in rev-vdW-DF2, 0.49 eV (21%) in RPBE. Of 8 differences over 0.3 eV between those cases, r²SCAN+rVV10 had the right sign in 8, and was off by 0.63 eV (39%) on average. Most of the references rest on desorption peaks with an assumed prefactor, and are uncertain by about 15%. The largest misses, on diamond, are each for one mechanism. RPBE has no dispersion term, so can put a state that dispersion binds, as it does a large adsorbed molecule, far too high. The methods' agreement is therefore also counted without it."], "members": [{"member": "at neighbouring atoms of two dimers in one row (Si–H and Si–H)", "note": "Its own record lists a doubt. In one of its states a bare dimer is flat, and the methods disagree on what that costs.", "r²SCAN+rVV10": 2.69, "HSE06-D3(BJ)": 2.72, "rev-vdW-DF2": 2.48, "RPBE": 2.52}, {"member": "at the two atoms of one dimer (Si–H and Si–H)", "note": "Its own record lists a doubt.", "r²SCAN+rVV10": 2.62, "HSE06-D3(BJ)": 2.6, "rev-vdW-DF2": 2.47, "RPBE": 2.5}], "agreement": {"margin": 0.03, "all methods but RPBE": {"on_each_member's_sign": {"agree": 2, "disagree": 0}, "on_each_pair's_order": {"agree": 0, "disagree": 0, "too_close_to_tell": 1}}, "all methods": {"on_each_member's_sign": {"agree": 2, "disagree": 0}, "on_each_pair's_order": {"agree": 0, "disagree": 0, "too_close_to_tell": 1}}, "HSE06-D3(BJ) against r²SCAN+rVV10": {"on_each_member's_sign": {"agree": 2, "disagree": 0}, "on_each_pair's_order": {"agree": 1, "disagree": 0}, "mean_difference": 0.005, "mean_absolute_difference_as_percent_of_the_mean_size": 0.9, "mean_absolute_difference_in_changes_between_members_as_percent_of_their_mean_size": 71.4}, "rev-vdW-DF2 against r²SCAN+rVV10": {"on_each_member's_sign": {"agree": 2, "disagree": 0}, "on_each_pair's_order": {"agree": 0, "disagree": 0, "too_close_to_tell": 1}, "mean_difference": -0.18, "mean_absolute_difference_as_percent_of_the_mean_size": 6.8, "mean_absolute_difference_in_changes_between_members_as_percent_of_their_mean_size": 85.7}, "RPBE against r²SCAN+rVV10": {"on_each_member's_sign": {"agree": 2, "disagree": 0}, "on_each_pair's_order": {"agree": 0, "disagree": 0, "too_close_to_tell": 1}, "mean_difference": -0.145, "mean_absolute_difference_as_percent_of_the_mean_size": 5.5, "mean_absolute_difference_in_changes_between_members_as_percent_of_their_mean_size": 71.4}}}, {"quantity": "the largest rise on the whole way from the reactants to the products, any desorption included, in eV", "methods_and_checks": ["Plane-wave PAW DFT on slabs in the DFT code, with no zero-point terms. A learned potential proposed the structures, r²SCAN+rVV10 converged them, and any other method is a single point on those. This sort of step missed our check against measurements. Against 6 measured barriers to the desorption of H₂ from Si, Ge and diamond, and of HCl and HBr from Ge, with zero-point terms added and the lowest of our mechanisms for each, r²SCAN+rVV10 was off by 0.33 eV on average (15% of their mean size), and too high in 4. On the same structures the error was 0.34 eV (15%) in HSE06-D3(BJ), 0.43 eV (19%) in rev-vdW-DF2, 0.49 eV (21%) in RPBE. Of 8 differences over 0.3 eV between those cases, r²SCAN+rVV10 had the right sign in 8, and was off by 0.63 eV (39%) on average. Most of the references rest on desorption peaks with an assumed prefactor, and are uncertain by about 15%. The largest misses, on diamond, are each for one mechanism. RPBE has no dispersion term, so can put a state that dispersion binds, as it does a large adsorbed molecule, far too high. The methods' agreement is therefore also counted without it."], "members": [{"member": "at neighbouring atoms of two dimers in one row (Si–H and Si–H)", "note": "Its own record lists a doubt. In one of its states a bare dimer is flat, and the methods disagree on what that costs.", "r²SCAN+rVV10": 2.69, "HSE06-D3(BJ)": 2.72, "rev-vdW-DF2": 2.48, "RPBE": 2.52}, {"member": "at the two atoms of one dimer (Si–H and Si–H)", "note": "Its own record lists a doubt.", "r²SCAN+rVV10": 2.62, "HSE06-D3(BJ)": 2.6, "rev-vdW-DF2": 2.47, "RPBE": 2.5}], "agreement": {"margin": 0.03, "all methods but RPBE": {"on_each_member's_sign": {"agree": 2, "disagree": 0}, "on_each_pair's_order": {"agree": 0, "disagree": 0, "too_close_to_tell": 1}}, "all methods": {"on_each_member's_sign": {"agree": 2, "disagree": 0}, "on_each_pair's_order": {"agree": 0, "disagree": 0, "too_close_to_tell": 1}}, "HSE06-D3(BJ) against r²SCAN+rVV10": {"on_each_member's_sign": {"agree": 2, "disagree": 0}, "on_each_pair's_order": {"agree": 1, "disagree": 0}, "mean_difference": 0.005, "mean_absolute_difference_as_percent_of_the_mean_size": 0.9, "mean_absolute_difference_in_changes_between_members_as_percent_of_their_mean_size": 71.4}, "rev-vdW-DF2 against r²SCAN+rVV10": {"on_each_member's_sign": {"agree": 2, "disagree": 0}, "on_each_pair's_order": {"agree": 0, "disagree": 0, "too_close_to_tell": 1}, "mean_difference": -0.18, "mean_absolute_difference_as_percent_of_the_mean_size": 6.8, "mean_absolute_difference_in_changes_between_members_as_percent_of_their_mean_size": 85.7}, "RPBE against r²SCAN+rVV10": {"on_each_member's_sign": {"agree": 2, "disagree": 0}, "on_each_pair's_order": {"agree": 0, "disagree": 0, "too_close_to_tell": 1}, "mean_difference": -0.145, "mean_absolute_difference_as_percent_of_the_mean_size": 5.5, "mean_absolute_difference_in_changes_between_members_as_percent_of_their_mean_size": 71.4}}}, {"quantity": "the reaction energy, in eV", "methods_and_checks": ["Plane-wave PAW DFT on slabs in the DFT code, with no zero-point terms. A learned potential proposed the structures, r²SCAN+rVV10 converged them, and any other method is a single point on those. This sort of step missed our check against measurements. Against 6 measured barriers to the desorption of H₂ from Si, Ge and diamond, and of HCl and HBr from Ge, with zero-point terms added and the lowest of our mechanisms for each, r²SCAN+rVV10 was off by 0.33 eV on average (15% of their mean size), and too high in 4. On the same structures the error was 0.34 eV (15%) in HSE06-D3(BJ), 0.43 eV (19%) in rev-vdW-DF2, 0.49 eV (21%) in RPBE. Of 8 differences over 0.3 eV between those cases, r²SCAN+rVV10 had the right sign in 8, and was off by 0.63 eV (39%) on average. Most of the references rest on desorption peaks with an assumed prefactor, and are uncertain by about 15%. The largest misses, on diamond, are each for one mechanism. RPBE has no dispersion term, so can put a state that dispersion binds, as it does a large adsorbed molecule, far too high. The methods' agreement is therefore also counted without it."], "members": [{"member": "at neighbouring atoms of two dimers in one row (Si–H and Si–H)", "note": "Its own record lists a doubt. In one of its states a bare dimer is flat, and the methods disagree on what that costs.", "r²SCAN+rVV10": 2.24, "HSE06-D3(BJ)": 2.27, "rev-vdW-DF2": 2.07, "RPBE": 1.96}, {"member": "at the two atoms of one dimer (Si–H and Si–H)", "note": "Its own record lists a doubt.", "r²SCAN+rVV10": 2.25, "HSE06-D3(BJ)": 2.28, "rev-vdW-DF2": 1.99, "RPBE": 1.86}], "agreement": {"margin": 0.03, "all methods but RPBE": {"on_each_member's_sign": {"agree": 2, "disagree": 0}, "on_each_pair's_order": {"agree": 0, "disagree": 0, "too_close_to_tell": 1}}, "all methods": {"on_each_member's_sign": {"agree": 2, "disagree": 0}, "on_each_pair's_order": {"agree": 0, "disagree": 0, "too_close_to_tell": 1}}, "HSE06-D3(BJ) against r²SCAN+rVV10": {"on_each_member's_sign": {"agree": 2, "disagree": 0}, "on_each_pair's_order": {"agree": 0, "disagree": 0, "too_close_to_tell": 1}, "mean_difference": 0.03, "mean_absolute_difference_as_percent_of_the_mean_size": 1.3, "mean_absolute_difference_in_changes_between_members_as_percent_of_their_mean_size": null}, "rev-vdW-DF2 against r²SCAN+rVV10": {"on_each_member's_sign": {"agree": 2, "disagree": 0}, "on_each_pair's_order": {"agree": 0, "disagree": 0, "too_close_to_tell": 1}, "mean_difference": -0.215, "mean_absolute_difference_as_percent_of_the_mean_size": 9.6, "mean_absolute_difference_in_changes_between_members_as_percent_of_their_mean_size": null}, "RPBE against r²SCAN+rVV10": {"on_each_member's_sign": {"agree": 2, "disagree": 0}, "on_each_pair's_order": {"agree": 0, "disagree": 0, "too_close_to_tell": 1}, "mean_difference": -0.335, "mean_absolute_difference_as_percent_of_the_mean_size": 14.9, "mean_absolute_difference_in_changes_between_members_as_percent_of_their_mean_size": null}}}]}